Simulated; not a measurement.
{"formula": "SrMg2IrGa", "space_group": "P4/mmm", "property": "relaxed structure and formation energy", "method": {"name": "r²SCAN", "program": "dft", "known_error": "On alloys and other crystals with few anions or none in our tests, it missed measured formation enthalpies by 0.05 eV per atom and volumes by 1.5% on average. Its competing phases and elements may have used any of our builds. Put on one zero, their energies agreed within 0.13 meV per atom in nine of ten, but about one magnetic run in fifty ended in another state."}, "notes": ["A learned potential took the relaxation's first steps, and DFT finished it. No distortion of lower symmetry was looked for, except any that an order of spins or orbitals brings, so the crystal may be unstable against one.", "The values with spin–orbit coupling rest on a further run, with no atom moved and the spins started along c. All the others leave it out.", "The hull is built from a list of measured and predicted phases of these elements, in the same method. Most of those were relaxed by a learned potential and then loosely by DFT, which in a few left the potential's cell as it was.", "In our tests the cohesive energies of 22 transition metals missed by 0.4 eV per atom on average, and a compound carries its elements' errors in proportion.", "The states at the Fermi level are averaged over about 0.1 eV.", "The formation energy is relative to fcc Sr (ferromagnetic in r²SCAN, unlike the real metal; the moments lower that metal by about 8 meV per Sr atom), hcp Mg, fcc Ir and α-Ga.", "Our list of phases has no other structure of this formula, so none was compared."], "caution": "Some of these results are doubtful; see the notes after them.", "structure": {"cell": {"a": 5.018, "c": 4.819}, "sites": [["Sr", "1a", 0, 0, 0], ["Mg", "2e", 0, 0.5, 0.5], ["Ir", "1d", 0.5, 0.5, 0.5], ["Ga", "1c", 0.5, 0.5, 0]], "relaxed_in": "r²SCAN", "before_relaxation": {"source": "a calculated one from the Alexandria database", "space_group": "P4/mmm", "cell": {"a": 5.058, "c": 4.862}, "sites": [["Sr", "1a", 0, 0, 0], ["Mg", "2e", 0, 0.5, 0.5], ["Ir", "1d", 0.5, 0.5, 0.5], ["Ga", "1c", 0.5, 0.5, 0]]}}, "values": {"formation_energy_eV_per_atom": -0.408, "energy_above_hull_meV_per_atom": 35, "cohesive_energy_eV_per_atom": 3.44, "band_gap_eV": 0.0, "states_at_fermi_level_per_eV_per_atom": 0.31, "unenhanced_sommerfeld_coefficient_mJ_per_K2_per_mol_of_atoms": 0.73, "density_g_per_cm3": 5.45, "volume_Å3_per_atom": 24.27, "magnetic_order": "ferromagnetic", "kind_of_order_is_decided_in_this_method": false, "net_moment_μB_per_formula_unit": 0.27, "formation_energy_with_spin_orbit_eV_per_atom": -0.4, "band_gap_with_spin_orbit_eV": 0.0, "states_at_fermi_level_with_spin_orbit_per_eV_per_atom": 0.31, "dimensions_of_bonding": 3, "is_polar": false, "nearest_neighbours_Å": {"Ir–Ga": 2.41, "Mg–Ir": 2.51, "Sr–Mg": 3.48}, "neighbours": {"Sr": "8 Mg at 3.48 Å and 4 Ga at 3.55 Å [cuboctahedron]", "Mg": "2 Ir at 2.51 Å (180° apart), 4 Sr at 3.48 Å and 4 Ga at 3.48 Å", "Ir": "2 Ga at 2.41 Å and 4 Mg at 2.51 Å", "Ga": "2 Ir at 2.41 Å (180° apart), 8 Mg at 3.48 Å and 4 Sr at 3.55 Å"}, "shortest_distances_of_other_pairs_Å": {"Mg–Mg": 3.55}, "lowest_mixture_of_other_formulas": [{"formula": "Mg3Ir", "space_group": "P6_3cm", "share_of_atoms": 0.498, "formation_energy_eV_per_atom": -0.35, "structure_is_from": "the Materials Project"}, {"formula": "Sr3Ir2Ga3", "space_group": "Pnma", "share_of_atoms": 0.249, "formation_energy_eV_per_atom": -0.586, "structure_is_from": "Alexandria"}, {"formula": "Sr8Ga7", "space_group": "P2_13", "share_of_atoms": 0.2, "formation_energy_eV_per_atom": -0.481, "structure_is_from": "the Materials Project"}, {"formula": "Mg2IrGa", "space_group": "P6_3/mmc", "share_of_atoms": 0.053, "formation_energy_eV_per_atom": -0.508, "structure_is_from": "Alexandria"}], "energy_above_that_mixture_meV_per_atom": 35}, "notes_on_the_results": {"notes": ["The magnetic order is undecided, since no order with opposed spins was tried. DFT often gives a metal weak moments that the real one lacks, so this one's may not be real."]}, "run_times": {"relaxation_and_ground_state": ["The learned potential PET-MAD, first guess at the structure, which DFT may not use (5 atoms): 11 s on 4 vCPUs (AMD EPYC).", "r²SCAN single point, 6 runs (5 atoms): from 5 s (5×5×5 k-mesh, spin-polarised) to 19 s (686 k-points, spin-polarised) on 4 vCPUs, summing to 55 s.", "r²SCAN relaxation (5 atoms, 320 k-points, spin-polarised, 4 steps): 11 s on 4 vCPUs (AMD EPYC).", "r²SCAN single point with band energies (5 atoms, 686 k-points, bands at 186 k-points, spin-polarised): 10 s on 16 vCPUs (AMD EPYC).", "r²SCAN single point with density of states (5 atoms, 192 k-points, 1,536-point k-mesh for the density of states, spin-polarised): 20 s on 4 vCPUs (AMD EPYC).", "r²SCAN+SOC single point with density of states (5 atoms, 192 k-points, 1,536-point k-mesh for the density of states): 22 s on 16 vCPUs (AMD EPYC).", "Together these used 15 vCPU-minutes."]}}